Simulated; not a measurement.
{"formula": "EuGdAuTe3", "space_group": "P2_1/m", "property": "Bader charges", "method": {"name": "r²SCAN+rVV10, with Bader's analysis of the density", "program": "our DFT code", "known_error": "In our tests on over 100 crystals, our DFT code's and VASP's mean charges of an element differed by 0.01 e in the median, and by about 0.3 e at most, in perchlorates, where our DFT code's match a calculation with all the electrons."}, "notes": ["Sites are numbered by element in the order of the structure's list, and are given only where an element's atoms differ by 0.05 e or more.", "A Bader charge is not an oxidation state: in a salt it's usually smaller, and in an alloy it also counts how the atoms share the space.", "Our own script averages the atoms' charges, and gives any maximum of the density on a bond between two like atoms of a non-metal or metalloid to those atoms.", "Electrons between the atoms, as in an electride, count as an atom's unless the density has a maximum there.", "The values leave out spin–orbit coupling.", "The remaining notes are on the crystal's structure and ground state.", "r²SCAN can make the volume of a compound of divalent Eu 5% too small."], "caution": "The crystal's structure or ground state is in some doubt; see the notes after the results.", "structure": {"cell": {"a": 8.476, "b": 4.328, "c": 10.177, "beta": 103.41}, "sites": [["Eu", "2e", 0.2086, 0.25, 0.2782], ["Gd", "2e", 0.6827, 0.25, 0.1699], ["Au", "2e", 0.0905, 0.25, 0.5872], ["Te", "2e", 0.0689, 0.25, 0.8557], ["Te", "2e", 0.5818, 0.25, 0.852], ["Te", "2e", 0.7195, 0.25, 0.4748]], "relaxed_in": "r²SCAN+rVV10", "starting_structure": "a calculated one from the Open Quantum Materials Database"}, "values": {"mean_charges_e": {"Eu": 1.42, "Gd": 1.72, "Au": -0.37, "Te": -0.92}, "charges_of_unlike_sites_e": {"Te1": -0.93, "Te2": -1.24, "Te3": -0.6}, "mean_basin_volumes_Å3": {"Eu": 21.6, "Gd": 18.2, "Au": 24.1, "Te": 39.2}}, "ground_state": {"method": "r²SCAN+rVV10", "program": "our DFT code", "energy_above_hull_meV_per_atom": 5, "magnetic_order": "ferromagnetic", "kind_of_order_is_decided_in_this_method": false}, "notes_on_the_results": {"notes": ["The remaining notes are on the crystal's structure and ground state.", "The magnetic order is undecided, since the lowest states are too close to rank with confidence.", "r²SCAN puts europium's filled 4f states too high, which often closes a gap, and then makes its magnetic order unreliable. In that functional the crystal's electrons nearly fill whole bands, so the real one may well be a semiconductor.", "Spin–orbit coupling takes the ground state's density of states at the Fermi level from 0.17 to 0.55 per eV per atom. So large a change may come from a sharp peak, and is then unreliable.", "r²SCAN+rVV10 can choose the wrong magnetic order in a metal."]}, "run_times": {"this_property": ["Our DFT code, r²SCAN+rVV10 single point with Bader charges, with its SCF unconverged (12 atoms, 240 k-points, spin-polarised): 10 min on 16 vCPUs (Intel Xeon).", "Our DFT code, r²SCAN+rVV10 single point with Bader charges (12 atoms, 240 k-points, spin-polarised): 8.8 min on 32 vCPUs (Intel Xeon).", "Together these used 7.5 vCPU-hours."]}}